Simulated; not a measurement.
{"formula": "TiFe", "space_group": "Pm-3m", "property": "Seebeck coefficient against doping and temperature", "of": {"carriers": "electrons"}, "method": {"name": "Boltzmann equation at a constant relaxation time, on HSE06's bands with spin–orbit coupling, as our own script fitted them to its levels and r²SCAN's", "program": "The DFT code and BoltzTraP2 26.3.1", "known_error": "In our tests on five undoped semimetals at 300 K, it had the wrong sign in two, and missed the measured coefficients by 8 to 79 μV/K, while it gave another, Fe₂VAl, a false gap of about 1 eV. In later tests with the DFT code on ScAs and WSi₂, whose bands overlap by over 1 eV, it had the right signs, and missed their small coefficients by up to 7 μV/K. Our only test on a doped crystal whose bands overlap by over 0.1 eV in r²SCAN was Cu₃SbSe₄, which is really a semiconductor, and there it missed measured coefficients by up to 370 μV/K."}, "notes": ["Each mass is that of one parabolic band with as many electrons and the same conductivity or Seebeck coefficient. Those are of the electrons alone, and count the undoped crystal's own among them.", "While one sign of carrier conducts, the coefficient depends on how the relaxation time changes with energy, and not on its length. The second set of values has scattering in proportion to the density of states, which in doped crystals missed measurements by more, nearly always falling short, and sometimes had the wrong sign. Among undoped semimetals it had the measured sign in CoSi, NbP, NbAs, TaAs and ScAs, but on r²SCAN's bands not in Fe₂VAl.", "Doping only moves the Fermi level in the static crystal's bands, which is crude at 10²¹ per cm³. Phonon drag and polarons are left out, and whether the crystal can be so doped or so heated isn't calculated."], "caution": "Some of these results are doubtful; see the notes after them.", "values": {"net_doping_per_cm3": [1e+18, 1e+19, 1e+20, 1e+21], "seebeck_coefficient_microvolt_per_K": {"300 K": [2, 2, 2, 2], "600 K": [5, 5, 5, 4], "900 K": [10, 10, 9, 6]}, "seebeck_coefficient_with_scattering_by_density_of_states_microvolt_per_K": {"300 K": [2, 2, 2, 4], "600 K": [5, 5, 5, 7], "900 K": [11, 11, 11, 11]}, "conductivity_over_relaxation_time_1e18_per_ohm_m_s": {"300 K": [240, 240, 230, 230], "600 K": [240, 240, 230, 230], "900 K": [240, 240, 240, 230]}, "undoped_seebeck_coefficient_microvolt_per_K": {"300 K": 2, "600 K": 5, "900 K": 10}, "undoped_seebeck_coefficient_with_scattering_by_density_of_states_microvolt_per_K": {"300 K": 2, "600 K": 5, "900 K": 11}, "undoped_conductivity_over_relaxation_time_1e18_per_ohm_m_s": {"300 K": 240, "600 K": 240, "900 K": 240}, "undoped_carriers_of_each_sign_per_cm3": {"300 K": 1.6e+21, "600 K": 1.6e+21, "900 K": 1.7e+21}, "fermi_level_above_the_conduction_band_bottom_eV": {"300 K": [0.53, 0.53, 0.53, 0.62], "600 K": [0.53, 0.53, 0.53, 0.62], "900 K": [0.53, 0.53, 0.53, 0.62]}, "conductivity_mass_in_electron_masses": {"300 K": [0.54, 0.54, 0.54, 0.58], "600 K": [0.55, 0.55, 0.55, 0.58], "900 K": [0.56, 0.56, 0.56, 0.6]}, "seebeck_mass_in_electron_masses": {"300 K": [0.89, 0.89, 0.89, 0.91], "600 K": [0.9, 0.9, 0.9, 0.92], "900 K": [0.92, 0.92, 0.92, 0.95]}, "overlap_of_these_bands_eV": 1.18}, "structure": {"cell": {"a": 2.938}, "sites": [["Ti", "1a", 0, 0, 0], ["Fe", "1b", 0.5, 0.5, 0.5]], "relaxed_in": "r²SCAN", "starting_structure": "a measured one from the Crystallography Open Database"}, "ground_state": {"method": "r²SCAN", "program": "dft", "energy_above_hull_meV_per_atom": 0, "magnetic_order": "none"}, "notes_on_the_results": {"notes": ["The bands are r²SCAN's, corrected by a fit to HSE06's own levels at 88 k-points. Near the edges the fit misses a point that is left out of it by about 9 meV, on average.", "The bands have an overlap of 1.18 eV, against an overlap of 1.34 eV in r²SCAN with spin–orbit coupling. A narrow gap or an overlap can change much with the method, and these results with it.", "Within 0.3 eV of their bottom, the conduction bands have minima at X (3 valleys). Valleys with a barrier of under 15 meV between them count as one.", "BoltzTraP2 interpolated the bands from 679 k-points that symmetry leaves distinct, and misses further points in and around the overlap by about 2 meV.", "If the real crystal has a gap, even HSE06 may leave it too narrow or closed, since the structure was relaxed without one, which can move the bonds that set it.", "The undoped crystal's own electrons and holes change the coefficient by 10 μV/K or more up to 10²¹ per cm³ at 300 K, up to 10²¹ at 600 K and up to 10²¹ at 900 K, and the second set's often at heavier doping and lower temperature too. Those values, of which some even have their sign reversed, hang on the overlap, and on giving electrons and holes the same relaxation time.", "The undoped values hang on the overlap, and the coefficient above all on the assumption that electrons and holes have the same relaxation time.", "No doping that was calculated gives the coefficient the carriers' own sign, so they have no power factor."]}, "run_times": {"this_property": ["r²SCAN+SOC single point with band energies, 8 runs (2 atoms, 2,048 k-points): from 7 s (bands at 12 k-points) to 14 s (bands at 265 k-points) on 4 vCPUs (AMD EPYC), summing to 86 s.", "Gaussian-process model of a hybrid's correction to the bands, 4 runs: 2 to 3 s each on 4 vCPUs (AMD EPYC), summing to 9 s.", "HSE06+SOC single point with band energies, 3 runs (2 atoms, 7×7×7 k-mesh, light settings): from 2.8 min (bands at 20 k-points) to 3.6 min (bands at 28 k-points) on 16 vCPUs (AMD EPYC), summing to 9.4 min.", "BoltzTraP2, band interpolation and Boltzmann transport (2 atoms, 6 bands, 679 irreducible k-points): 87 s on 4 vCPUs (AMD EPYC).", "BoltzTraP2, band interpolation and search for valleys (2 atoms, 6 bands, 679 irreducible k-points): 84 s on 4 vCPUs (AMD EPYC).", "Together these used 2.8 vCPU-hours."]}}